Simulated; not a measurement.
{"formula": "C11H6F5NO2", "space_group": "P-1", "property": "band gap", "method": {"name": "HSE06, without phonons or spin–orbit coupling, but for the values that name the coupling", "program": "dft", "known_error": ""}, "notes": ["Coordinates of k are in the reciprocal axes of the conventional cell."], "caution": "The crystal's structure or ground state is in some doubt; see the notes after the results.", "values": {"band_gap_eV": 3.54, "gap_type": "direct", "valence_top_at": "zone-boundary point k = (0.5, 0, −0.5)", "conduction_bottom_at": "zone-boundary point k = (0.5, 0, −0.5)", "least_direct_gap_eV": 3.54, "band_gap_with_spin_orbit_eV": 3.54}, "structure": {"cell": {"a": 7.104, "b": 8.575, "c": 8.869, "alpha": 109.39, "beta": 91.31, "gamma": 95.18}, "sites": [["C", "2i", 0.1097, 0.3253, 0.2621], ["C", "2i", 0.1384, 0.4989, 0.3317], ["C", "2i", 0.135, 0.2454, 0.1013], ["C", "2i", 0.1735, 0.1444, 0.7326], ["C", "2i", 0.1961, 0.5969, 0.2421], ["C", "2i", 0.1919, 0.3446, 0.0106], ["C", "2i", 0.2247, 0.5196, 0.0799], ["C", "2i", 0.2874, 0.5826, 0.9588], ["C", "2i", 0.292, 0.4515, 0.8199], ["C", "2i", 0.3235, 0.0181, 0.7089], ["C", "2i", 0.375, 0.4643, 0.6744], ["H", "2i", 0.0693, 0.2509, 0.336], ["H", "2i", 0.1195, 0.557, 0.4582], ["H", "2i", 0.1147, 0.1115, 0.0513], ["H", "2i", 0.2226, 0.7304, 0.296], ["H", "2i", 0.3311, 0.7101, 0.9708], ["H", "2i", 0.4756, 0.6274, 0.5848], ["O", "2i", 0.4066, 0.6202, 0.6811], ["O", "2i", 0.4161, 0.3455, 0.5616], ["N", "2i", 0.2317, 0.3031, 0.8489], ["F", "2i", 0.0173, 0.0733, 0.7803], ["F", "2i", 0.1257, 0.1571, 0.5907], ["F", "2i", 0.2626, 0.8784, 0.5903], ["F", "2i", 0.3479, 0.9835, 0.844], ["F", "2i", 0.4894, 0.0786, 0.6745]], "relaxed_in": "r²SCAN+rVV10", "starting_structure": "a measured one from the Crystallography Open Database"}, "ground_state": {"method": "r²SCAN+rVV10", "program": "dft", "energy_above_hull_meV_per_atom": 263, "band_gap_eV": 2.86, "magnetic_order": "none"}, "notes_on_the_results": {"notes": ["The valence bands are as high at the zone-boundary point k = (0.5, −0.5, 0.5), to within 0.01 eV.", "Spin–orbit coupling doesn't change the gap in r²SCAN on this structure, and so is taken not to change HSE06's.", "The remaining notes are on the crystal's structure and ground state.", "Its volume ends 7% smaller and its cell's a ends 7% shorter than in the measured structure from which it began. The calculation leaves out thermal and zero-point expansion."]}, "run_times": {"this_property": ["HSE06 single point with band energies (50 atoms, 24 k-points, bands at 4 k-points): 41 s on 32 vCPUs (Intel Xeon).", "r²SCAN single point, 2 runs (50 atoms): 8 s (24 k-points) and 31 s (96 k-points) on 16 vCPUs.", "r²SCAN single point with band energies, 3 runs (50 atoms, 24 k-points): from 14 s (bands at 15 k-points) to 33 s (bands at 108 k-points) on 16 vCPUs, summing to 64 s.", "r²SCAN+SOC single point with band energies (50 atoms, 24 k-points, with a search for the band edges over many further k-points): 32 s on 16 vCPUs (AMD EPYC).", "Together these used 58 vCPU-minutes.", "Of these, the runs added for a study of the band edges with spin–orbit coupling (methods run: r²SCAN, r²SCAN+SOC) used 36 vCPU-minutes.", "A calculation may also rest on runs that weren't added for it."]}}